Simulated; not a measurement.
{"formula": "SrNi2F8", "space_group": "C2", "property": "effective masses", "method": {"name": "r²SCAN+U without spin–orbit coupling or phonons, as the bare bands' conductivity masses, averaged over each edge's carriers at 300 K", "program": "The DFT code and BoltzTraP2 26.3.1"}, "notes": ["A carrier's mass is the harmonic mean over directions.", "The distance to the next band is the least at one k-point, among the states within 0.1 eV of the edge.", "A density-of-states mass is that of one band with both spins which would hold as many carriers.", "The moments are held in their order, which a real crystal may have lost at 300 K. Another order, even of nearly the same energy, can halve or double a heavy mass.", "These masses can depend strongly on the U, and with the same U two codes differed by a quarter in one of our tests. Real carriers in such a crystal may hop as small polarons, which are left out.", "Coordinates of k are in the reciprocal axes of the conventional cell.", "The remaining notes are on the crystal's structure and ground state.", "In our tests on five chlorides and bromides, the gap in r²SCAN with a U was up to 1.5 eV too narrow. We have tested no fluoride, whose gap may be several eV too narrow.", "r²SCAN+U can choose the wrong magnetic order, or give one to a crystal that really has none."], "caution": "Some of these results are doubtful; see the notes after them.", "values": {"electron_mass_mₑ": 4.3, "electron_masses_by_direction_mₑ": {"at 7° from a": 2.3, "at 7° from the normal to the ab plane": 7.3, "along b": 8.5}, "electron_density_of_states_mass_mₑ": 5.1, "effective_density_of_conduction_states_at_300_K_per_cm3": 2.9e+20, "conduction_bottom_at": "Γ", "distance_to_the_next_conduction_band_of_its_spin_eV": 0.27, "distance_to_the_conduction_bottom_of_the_other_spin_eV": 1.51, "hole_mass_mₑ": 3.4, "hole_masses_by_direction_mₑ": {"at 3° from c": 2.2, "along b": 3.3, "at 3° from the normal to the bc plane": 8.2}, "hole_density_of_states_mass_mₑ": 2.5, "effective_density_of_valence_states_at_300_K_per_cm3": 9.8e+19, "valence_top_at": "zone-boundary point k = (1, 0, 0)", "distance_to_the_next_valence_band_of_its_spin_eV": 0.51, "distance_to_the_valence_top_of_the_other_spin_eV": 0.43}, "structure": {"cell": {"a": 11.849, "b": 4.778, "c": 5.237, "beta": 108.34}, "sites": [["Sr", "2a", 0, 0, 0], ["Ni", "4c", 0.2487, 0.0793, 0.7465], ["F", "4c", 0.1036, 0.4534, 0.1966], ["F", "4c", 0.1036, 0.2079, 0.699], ["F", "4c", 0.1931, 0.7608, 0.9262], ["F", "4c", 0.1936, 0.9133, 0.4111]], "relaxed_in": "r²SCAN+U (U = 2.4 eV on Ni)", "starting_structure": "a calculated one from the Open Quantum Materials Database"}, "ground_state": {"method": "r²SCAN+U", "program": "dft", "energy_above_hull_meV_per_atom": 38, "magnetic_order": "ferromagnetic", "kind_of_order_is_decided_in_this_method": false}, "notes_on_the_results": {"notes": ["The gap of these bands, 1.16 eV, is well under HSE06's, 2.86, but HSE06 can overstate the gaps of such compounds, so either may be the nearer.", "The remaining notes are on the crystal's structure and ground state.", "The magnetic order is undecided, since the lowest states are too close to rank with confidence.", "The gap depends on the order: in r²SCAN+U and on the same k-points, another state, with opposed spins and no net moment, has a gap that is 0.15 eV wider."], "on_the_method": {"known_error": "We have no test on magnets or on bands as narrow as its electrons' and holes', whose masses depend strongly on the functional and the U, and whose real carriers often hop as small polarons."}}, "run_times": {"this_property": ["r²SCAN+U single point with band energies, 6 runs (11 atoms, 384 k-points, spin-polarised): from 19 s (bands at 13 k-points) to 47 s (bands at 320 k-points) on 16 vCPUs (AMD EPYC), summing to 3.2 min.", "BoltzTraP2, band interpolation and Boltzmann transport (11 atoms, 4 bands, 378 irreducible k-points): 10 s on 4 vCPUs (AMD EPYC).", "Together these used 53 vCPU-minutes."]}}